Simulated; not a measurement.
{"formula": "RbThSe2F", "space_group": "P2_1/m", "property": "barrier to an ion's migration", "of": {"ion": "F", "charge": -1, "mechanism": "interstitial", "path": "the easiest"}, "method": {"name": "HSE06 in a supercell, on paths from nudged elastic bands in the learned potential PET-MAD", "program": "The DFT code, with UPET 0.3.1 and ASE 3.30 for the paths", "known_error": "In our tests on 21 barriers of charged defects in insulators, nearly all of them vacancies, HSE06 missed the measured one by 0.16 eV on average and was too low in 17, where r²SCAN missed by 0.13 eV."}, "notes": ["The barrier is the least energy, above the lowest form of one isolated interstitial, at which the hops that were found join into an endless path. The energy to make the interstitial, its binding to other defects, and zero-point motion are left out.", "The potential's own figures, the hops' lengths and the size corrections come from structures that the learned potential PET-MAD relaxed and DFT didn't. The potential was trained on r²SCAN, and has no notion of charge.", "Each energy has its own size correction, for the strain between the defect and its periodic copies, which the potential finds in a cell of 240 atoms.", "HSE06 samples the supercell's whole zone with one special k-point.", "The limiting hop is that of DFT's path, and needn't be the one that sets the potential's own barrier.", "The search follows a limited number of forms and hops, and can miss a lower path.", "Fixed settings of the search for hops, unless a run says otherwise: BFGS relaxes the defect's forms to 0.015 eV/Å or for 150 steps, whichever comes first. Each hop is first relaxed halfway along, in up to 5 of the roomiest ways past the atoms in between. Only hops that may bear on a barrier, and a few more, get a band, by one of those ways. Another way gets one only if its middle lies below that band's top, so a lower way can be missed. A band starts with 5 to 9 images between its ends, and has springs of 1 eV/Å² and the improved tangent. FIRE moves it to 0.3 eV/Å or for 25 steps, and then, with its top image climbing and looser limits for the others, to 0.04 eV/Å or for 80 steps. A band that passes a resting place is split there. A top image that hasn't settled is then moved on its own, by BFGS. A hop is given up if its ends relax to other places, if over 0.12 eV/Å is left on its top image, or if an atom jumps over 2.2 Å between images. In a larger cell BFGS relaxes each form and saddle to 0.01 eV/Å or for 110 steps, with a saddle kept from moving along its unstable mode, or along its band if none is found. It counts as lost there if its fastest atom's distance to one of its 4 nearest neighbours changes by over 0.3 Å. Any band still running 120 minutes into the search is stopped, and so is any relaxation at 180 minutes.", "Fixed settings of the denser bands in PET-MAD: up to 12 hops that still have no saddle, and may decide the easiest path or the barrier that was asked for, get such bands from two starts, and keep the lower. Those have 7 to 35 images between their ends, whatever number the run has set, and springs of 5 eV/Å². FIRE moves them whole for up to 250 steps, and only then do their top images climb, by BFGS. They are given up 220 minutes into the search, and in this potential the search's other two limits on time are 180 minutes longer than usual.", "Fixed settings of DFT's correction of a hop: it takes up to 10 quasi-Newton steps, which start from the potential's force constants and move no atom over 0.2 Å. They end once the next is predicted to change the energy by under 0.02 eV, or 0.06 after the last that is allowed, and that change is added. A saddle whose first forces reach 0.15 eV/Å (rms) is also tested by a step off it, if any step is left. HSE06 takes its own such steps after the semilocal functional's, from that one's geometry and force constants wherever it has settled the cell.", "The values leave out spin–orbit coupling.", "The remaining notes are on the crystal's structure and ground state.", "The gap in r²SCAN+rVV10 is typically 20 to 30% too narrow, by our tests."], "caution": "Some of these results are doubtful; see the notes after them.", "values": {"barrier_eV": 0.5, "path_crosses_the_crystal": "along b", "hops_calculated_in_DFT": [{"between": "form B and form D", "atoms_move_by_Å": [2.63, 0.88], "saddle_above_the_lowest_form_eV": 0.5}, {"between": "form D and form D", "atoms_move_by_Å": [2.27, 2.27], "saddle_above_the_lowest_form_eV": 0.52}, {"between": "form A and form C", "length_Å": 2.96, "saddle_above_the_lowest_form_eV": 0.58}], "energy_above_the_lowest_form_eV": {"form A": 0.0, "form B": 0.15}, "neighbours_of_the_ion_that_moves_farthest": {"at_the_limiting_saddle": "1 Th at 2.17 Å and 1 Rb at 2.57 Å", "nearest_other_atom_there": "F at 2.52 Å", "nearest_Th_there_had_they_not_moved": "2.45 Å"}, "size_correction_in_the_barrier_eV": 0.01, "by_the_learned_potential_alone": {"barrier_eV": 0.49, "energies_along_the_limiting_hop_without_size_correction_eV": [0.08, 0.14, 0.27, 0.42, 0.5, 0.37, 0.29], "limiting_hop_bows_by_Å": 0.3}}, "structure": {"cell": {"a": 7.89, "b": 4.332, "c": 9.403, "beta": 107.57}, "sites": [["Rb", "2e", 0.2068, 0.25, 0.3034], ["Th", "2e", 0.3086, 0.25, 0.8155], ["Se", "2e", 0.6803, 0.25, 0.3816], ["Se", "2e", 0.6977, 0.25, 0.9685], ["F", "2e", 0.0221, 0.25, 0.7573]], "relaxed_in": "r²SCAN+rVV10", "starting_structure": "a calculated one from the Alexandria database"}, "ground_state": {"method": "r²SCAN+rVV10", "program": "dft", "energy_above_hull_meV_per_atom": 38, "magnetic_order": "none"}, "notes_on_the_results": {"notes": ["The supercell has 60 atoms and repeats every 10.3 Å, with the crystal's lattice held. The interstitial is made by adding F⁻, against a uniform background charge, so no polaron goes with it. The lattice is r²SCAN+rVV10's, and HSE06's own could give another barrier. Nothing is added to HSE06 for the dispersion forces that the ground state's method has. The potential has no notion of charge, so its own energies may be those of another charge.", "As the potential relaxes it, without DFT, the interstitial can rest in several forms. Form A is at (0.53, 0.25, 0.66), with 1 Th at 2.22 Å, 2 Rb at 2.80 Å and 4 Se at 3.04 to 3.30 Å. Form B, which is 0.11 eV higher, is a pair of F atoms 2.64 Å apart, in place of one on a site of F. Form C, which is 0.21 eV higher, is at (0.47, 0.25, 0.13), with 3 Th at 2.54 Å, 4 Se at 2.87 to 2.95 Å and 1 Rb at 2.94 Å. Form D, which is 0.27 eV higher, is at (0.90, 0.25, 0.25), with 2 Th at 2.41 Å, 1 Rb at 2.60 Å, 2 Se at 2.88 Å and 2 F at 2.56 Å.", "The search found no way from form A onto the endless path that is as low as the path itself, whose forms lie about 0.1 eV or more above that one. That difference is part of the barrier, which therefore suits interstitials that have had time to settle among their forms. One that is already on the path moves more easily.", "For comparison, r²SCAN+rVV10 by the DFT code puts the limiting saddle 0.53 eV above the same form of the interstitial, with the same correction for the cell's size, where HSE06 has 0.50.", "On the interstitial as r²SCAN+rVV10 had relaxed it, HSE06 found forces of 0.12 eV/Å (rms), and took 1 step, which moved atoms by up to 0.05 Å. On the saddle as r²SCAN+rVV10 had relaxed it, HSE06 found forces of 0.11 eV/Å (rms), and took 1 step, which moved atoms by up to 0.08 Å.", "Of 32 candidate hops, the potential has a finished band for 23. The search dropped 8 of the 32 beforehand, for lying over about 5 eV halfway or for sliding to another resting place. With no correction for the cell's size, it has the limiting hop's top at 0.50 eV. The lowest hops that this calculation left to the potential are one from form A to form B, in which 2 atoms move together, by 3.47 and 0.88 Å, with its top at 0.93 eV; one from form B to form C, in which 2 atoms move together, by 3.70 and 1.77 Å, at 0.96 eV; one from form C to form C, of 3.34 Å, at 1.15 eV. Those with no finished band include one from form B to form D, in which 2 atoms move, by 4.18 and 1.77 Å, whose roughly relaxed middle lies at 0.95 eV (though its saddle is probably over 1.18).", "HSE06's barrier was sought only for the easiest path. In the semilocal functional, the easiest path takes 0.53 eV, and joining hops into one network in all three directions takes 1.39 eV without a size correction, by a calculation that rests partly on structures which only the potential relaxed. As the potential relaxes it, the path of the 1.39 eV hop bows 2.3 Å, so there may be other ways between its ends, which weren't followed.", "To the potential this lattice is squeezed, with a mean pressure of 0.8 GPa, which can shift its own values.", "In the supercell the potential has 0.51 eV for the saddle that limits its own easiest path, and on the same structures, with no atom moved, a second potential, PET-OMat, has 0.53 eV."]}, "run_times": {"this_property": ["HSE06 single point, 11 runs: from 15 s (10 atoms, 18 k-points) to 4.1 min (61 atoms, 1 k-point, charged cell) on 16 vCPUs, summing to 19 min.", "r²SCAN+rVV10 single point, 11 runs: from 9 s (10 atoms, 18 k-points) to 81 s (61 atoms, 1 k-point, charged cell) on 4 vCPUs (Intel Xeon), summing to 10 min.", "The learned potential PET-MAD, relaxations and nudged elastic bands for an interstitial's hops, then single points of the smaller cell in PET-OMat (61 atoms, at least 23 paths, minima and saddles relaxed again with 241 atoms): 38 min on 16 vCPUs (Intel Xeon).", "The learned potential PET-MAD, finite-difference Hessian to precondition DFT's steps, 5 runs (61 atoms): 42 to 50 s each on 4 vCPUs (AMD EPYC), summing to 3.8 min.", "Together these used 16 vCPU-hours."]}}